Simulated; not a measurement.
{"formula": "C10H10BaO8S2", "space_group": "C2/c", "property": "large polarons", "method": {"name": "r²SCAN+rVV10, by Fröhlich's model and Feynman's solution of it, from the band masses, the Born charges and the vibrations at Γ, with the response to a field in r²SCAN", "program": "dft", "known_error": "In our tests on six simple semiconductors and halides, the electrons' coupling lay within 20% of the value that follows from measurements in five (listed by Devreese, arXiv:cond-mat/0004497) and was half of it in CuCl (whose measured phonon we took from memory), and holes, edges of d or f bands and compounds of Pb, Bi or Po weren't tested."}, "notes": ["Masses are in electron masses, at the polar phonons' energy from each band edge, and α is the Fröhlich coupling. The model leaves out short-range forces, which can trap a carrier whatever its α.", "Here k is in the reciprocal vectors of the cell that is given.", "The remaining notes are on the crystal's structure and ground state.", "The gap in r²SCAN+rVV10 is typically 20 to 30% too narrow, by our tests."], "structure": {"cell": {"a": 22.504, "b": 5.662, "c": 10.086, "beta": 92.76}, "sites": [["Ba", "4e", 0, 0.1536, 0.25], ["H", "8f", 0.0684, 0.1153, 0.5194], ["H", "8f", 0.0559, 0.3447, 0.5983], ["H", "8f", 0.1556, -0.0056, 0.0963], ["H", "8f", 0.1621, 0.3221, 0.3135], ["H", "8f", 0.2302, 0.2628, 0.702], ["C", "8f", 0.177, 0.3757, 0.9366], ["C", "8f", 0.1949, 0.4334, 0.3647], ["C", "8f", 0.2022, 0.0307, 0.0837], ["C", "8f", 0.2189, 0.2253, 0.0057], ["C", "8f", 0.2441, 0.1127, 0.6449], ["O", "8f", 0.0425, 0.1832, 0.5839], ["O", "8f", 0.0701, 0.4849, 0.8484], ["O", "8f", 0.0825, 0.3353, 0.0746], ["O", "8f", 0.0937, 0.0692, 0.8876], ["S", "8f", 0.0997, 0.3136, 0.9364]], "relaxed_in": "r²SCAN+rVV10", "starting_structure": "a measured one from the Crystallography Open Database"}, "values": {"electron_frohlich_coupling": 11.4, "electron_polaron_binding_meV": null, "electron_polaron_mass_m_e": null, "hole_frohlich_coupling": null, "hole_polaron_binding_meV": null, "hole_polaron_mass_m_e": null, "mean_longitudinal_polar_phonon_meV": 31}, "ground_state": {"method": "r²SCAN+rVV10", "program": "dft", "energy_above_hull_meV_per_atom": 160, "magnetic_order": "none"}, "notes_on_the_results": {"notes": ["ε∞ is 2.89 and ε₀ is 5.67, and 1/ε∞ − 1/ε₀, as a mean over directions, is 0.167. The longitudinal polar modes that screen most lie between 10 and 145 meV. One mean stands for them only roughly.", "Electrons, at the zone-boundary point k = (0.5, 0.5, −0.5): the conductivity mass is 3.3, and α uses ⟨√m⟩² = 7.9, over 2 bands. Summed over the polar modes, α is 11.43, and with a mean phonon of 31 meV the length √(ħ/2mω) is 3.9 Å. The polaron is bound by 515 meV, and its mass is 12000. With the band's anisotropy, the coupling is taken to add to the polaron's mass as α = 21.47 would in a round band. The bands' mixing, which is left out, would make the polaron heavier. By direction and band, the masses run from about 1.0 to 100 or more, so one mass stands for them only roughly. The polaron's binding and mass count as no value, since so strongly coupled a carrier may well trap itself and hop, which a large polaron's model doesn't describe.", "Holes, at the zone-boundary point k = (0.5, 0.5, −0.5): the conductivity mass is 4.9, and α uses ⟨√m⟩² = 14, over 2 bands. Summed over the polar modes, α is 15.13, and with a mean phonon of 31 meV the length √(ħ/2mω) is 3.0 Å. The polaron is bound by 831 meV, and its mass is 46000. With the band's anisotropy, the coupling is taken to add to the polaron's mass as α = 26.71 would in a round band. The bands' mixing, which is left out, would make the polaron heavier. By direction and band, the masses run from about 1.7 to 240 or more, so one mass stands for them only roughly. The polaron's binding and mass are unsure, since so strongly coupled a carrier may well trap itself and hop, which a large polaron's model doesn't describe. None of these numbers for the holes counts as a value, since in r²SCAN+rVV10 another valley at the zone-boundary point k = (1, 0, 0), or a flat stretch of the band, lies within 0.05 eV of their edge, and the model leaves that out."]}, "run_times": {"this_property": ["r²SCAN+rVV10 finite-difference Γ-point phonons with their ground state (62 atoms, 16 k-points): 22 min on 16 vCPUs (Intel Xeon).", "r²SCAN DFPT permittivity and Born charges with their ground state (62 atoms, 16 k-points, further k-points of its own for the field's response): 53 s on 16 vCPUs (Intel Xeon).", "r²SCAN+rVV10 single point with band energies, 4 runs (62 atoms, 16 k-points): from 13 s (bands at 10 k-points) to 45 s (bands at 189 k-points) on 16 vCPUs, summing to 1.7 min.", "Together these used 6.5 vCPU-hours."]}}